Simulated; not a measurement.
{"formula": "Tl2TeBr6", "space_group": "P4/mnc", "property": "relaxed structure and ground state", "method": {"name": "vdW-DF3-opt2", "program": "VASP 6.6.1", "in_general": "The crystal is relaxed with density functional theory in VASP, a plane-wave PAW code, using vdW-DF3-opt2, a nonlocal van der Waals functional, with spin. DFT starts from a learned potential's guess (PET-MAD or PET-OMat) where that lies near the starting structure, and from the starting structure too where the guess goes far. A few collinear magnetic orders are tried wherever a moment survives, and the relaxation keeps the starting symmetry unless such an order lowers it. All this is at 0 K, for perfectly ordered crystals, without zero-point energy, spin–orbit coupling or a Hubbard U. VASP gives the energies, forces and stresses, and our own optimiser moves the atoms and the cell, with the stress corrected for the finite cutoff.", "caveats": ["Spin–orbit coupling, which is left out, may narrow this gap. In our tests on 202 insulators with thallium, pooled over methods from PBE and r²SCAN to hybrids and G₀W₀, it took 0.15 eV off the gap in the median, and up to 1.0."]}, "structure": {"cell": {"a": 7.265, "c": 11.045}, "sites": [["Tl", "4d", 0, 0.5, 0.25], ["Te", "2a", 0, 0, 0], ["Br", "4e", 0, 0, 0.2479], ["Br", "8h", 0.2062, 0.3129, 0]], "relaxed_in": "vdW-DF3-opt2", "starting_structure": "a measured one from the Crystallography Open Database", "before_relaxation": {"space_group": "P4/mnc", "cell": {"a": 7.468, "c": 10.682}, "sites": [["Tl", "4d", 0, 0.5, 0.25], ["Te", "2a", 0, 0, 0], ["Br", "4e", 0, 0, 0.255], ["Br", "8h", 0.2292, 0.2883, 0]]}}, "values": {"volume_Å3_per_atom": 32.38, "density_g_per_cm3": 5.79, "formation_energy_eV_per_atom": -0.613, "band_gap_eV": 1.92, "least_direct_gap_eV": 2.13, "magnetic_order": "none"}, "measured": ["Measured at an unlisted temperature: a = 7.468 Å and c = 10.682 Å (Journal of Alloys and Compounds 367, 115, 2004; COD 1533512). The relaxed volume is 2.1% smaller. In the measured cell, the relaxed fractional coordinates put every atom within 0.26 Å of its measured place."], "notes_on_the_results": {"notes": ["Relaxed Tl₂TeBr₆: space group P4/mnc, 18 atoms in the primitive cell, 32.38 Å³ per atom, 5.79 g/cm³", "Neighbours: Tl has 8 Br (4 at 3.42 and 4 at 3.63 Å) [distorted TlBr₈ cube; 4 more Br at 4.17 Å]. Te has 6 Br (4 at 2.72 and 2 at 2.74 Å) [TeBr₆ octahedron]. Br1 has 1 Te at 2.74 Å and 4 Tl at 3.63 Å. Br2 has 1 Te at 2.72 Å and 2 Tl at 3.42 Å.", "DFT ends in this structure both from the starting structure and from a learned potential's guess.", "Formation energy: −0.613 eV per atom, from hcp Tl (space group P6_3/mmc), trigonal Te (space group P3_121) and solid Br₂ (space group Cmce).", "Magnetism: no moments survive from a start with parallel spins.", "Band gap (vdW-DF3-opt2): 1.92 eV, indirect, from M to R. The least direct gap is 2.13 eV, at a point near k = (0.41, 0, 0.42). Spin–orbit coupling, which is left out, may narrow this gap. In our tests on 202 insulators with thallium, pooled over methods from PBE and r²SCAN to hybrids and G₀W₀, it took 0.15 eV off the gap in the median, and up to 1.0. Here k is in the reciprocal axes of the conventional cell."]}, "run_times": {"this_calculation": ["VASP, vdW-DF3-opt2 single point, 2 runs (18 atoms, 8 k-points, spin-polarised, light settings): 73 to 96 s each on 32 vCPUs (AMD EPYC).", "The learned potential PET-OMat, finite-difference Hessian to precondition DFT's relaxation, 3 runs (18 atoms): 8 to 11 s each on 4 vCPUs (AMD EPYC), summing to 29 s.", "VASP, vdW-DF3-opt2 relaxation, 3 runs (18 atoms): from 2.6 min (36 k-points, 3 steps) to 4.0 min (8 k-points, 6 steps) on 32 vCPUs (AMD EPYC), summing to 9.9 min.", "VASP, vdW-DF3-opt2 single point with band energies (18 atoms, 16 k-points, bands at 92 k-points): 5.2 min on 32 vCPUs (AMD EPYC).", "Together these used 9.6 vCPU-hours."]}}